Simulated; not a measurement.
{"formula": "Pd2Au5In", "space_group": "Pbam", "property": "electric field gradients and quadrupole couplings", "method": {"name": "r²SCAN", "program": "our DFT code", "known_error": "These runs use's own PAW data, which differ from the ground state's."}, "notes": ["The gradients are for atoms at rest. Vzz is the tensor's principal value of largest size. A coupling is the size of eQVzz/h, for the isotope's tabulated quadrupole moment Q (Stone, IAEA, INDC(NDS)-0833, 2021). A site's number counts its element's sites in the structure's order.", "Spin–orbit coupling is left out, which can move the gradients at and beside Au and In. In our tests it moved some heavy elements' by next to nothing, and Bi's in Bi₂Se₃ by over half."], "caution": "Some of these results are doubtful; see the notes after them.", "structure": {"cell": {"a": 5.808, "b": 11.611, "c": 4.063}, "sites": [["Pd", "4g", 0.2323, 0.3806, 0], ["Au", "2b", 0, 0, 0.5], ["Au", "4g", 0.2335, 0.129, 0], ["Au", "4h", 0.017, 0.7499, 0.5], ["In", "2d", 0, 0.5, 0.5]], "relaxed_in": "r²SCAN", "starting_structure": "a calculated one from the Alexandria database"}, "values": {"sites": {"Pd": {"Vzz_1e21_V_per_m2": -3.39, "asymmetry": 0.07, "isotope": "105Pd", "quadrupole_coupling_size_MHz": 54.1, "highest_NQR_line_MHz": 16.2}, "Au1": {"Vzz_1e21_V_per_m2": 10.5, "asymmetry": 0.5, "Vzz_axis": "at 55° to its shortest bond (to Au)", "isotope": "197Au", "quadrupole_coupling_size_MHz": 139, "highest_NQR_line_MHz": 72.5}, "Au2": {"Vzz_1e21_V_per_m2": -5.53, "asymmetry": 0.83, "Vzz_axis": "at 45° to its shortest bond (to Au)", "isotope": "197Au", "quadrupole_coupling_size_MHz": 73.2, "highest_NQR_line_MHz": 40.6}, "Au3": {"Vzz_1e21_V_per_m2": 5.5, "asymmetry": 0.16, "Vzz_axis": "along its bonds to Au and In", "isotope": "197Au", "quadrupole_coupling_size_MHz": 72.7, "highest_NQR_line_MHz": 36.5}, "In": {"Vzz_1e21_V_per_m2": 6.39, "asymmetry": 0.12, "isotope": "115In", "quadrupole_coupling_size_MHz": 119, "highest_NQR_line_MHz": 19.9}}}, "ground_state": {"method": "r²SCAN", "program": "our DFT code", "energy_above_hull_meV_per_atom": 9, "magnetic_order": "none"}, "notes_on_the_results": {"notes": ["At Au1, a coarser mesh of k-points changes the gradient by 7%.", "At Au2, a coarser mesh of k-points changes the gradient by 7%.", "At Au3, a coarser mesh of k-points changes the gradient by 13%.", "By Löwdin's projections in our DFT code, Au1's d orbitals hold 9.74 electrons, and dxy + dx²−y² − (dxz + dyz)/2 − dz² is +0.03, with z along the axis of Vzz; Au2's d orbitals hold 9.74 electrons, and dxy + dx²−y² − (dxz + dyz)/2 − dz² is −0.02, with z along the axis of Vzz; Au3's d orbitals hold 9.75 electrons, and dxy + dx²−y² − (dxz + dyz)/2 − dz² is +0.02, with z along the axis of Vzz. These counts move charge from anions to cations, so they compare only between sites with like neighbours, and to about 0.03 electron. A positive imbalance makes Vzz more positive, but uneven p orbitals, which aren't counted, often outweigh it.", "The gradient at Pd is what is left of large parts that cancel. In our repeats of gradients over 0.3 × 10²¹ V/m² that passed our other checks, our DFT code's and VASP's sizes differed by over a quarter at 3 of 36 sites of Pd.", "The gradient at Au1, Au2 and Au3 is less sure than the known error says. Those of linear gold(I) were 11 to 38% too small, and those of square-planar gold(III) up to 1.9 mm/s off, most of all where the measured one is near zero.", "At Pd and In, a coarser mesh of k-points may change the gradient by up to a quarter, or by 0.04 × 10²¹ V/m² where it is small.", "Where the asymmetry is near 1, Vzz's sign and axis say little."]}, "run_times": {"this_property": ["Our DFT code, r²SCAN single point with electric field gradients (16 atoms, 704 k-points): 2.5 min on 4 vCPUs (Intel Xeon).", "Our DFT code, r²SCAN single point with electric field gradients on a coarser k-mesh as a check (16 atoms, 324 k-points): 90 s on 4 vCPUs (Intel Xeon).", "Our DFT code, r²SCAN single point (16 atoms, 324 k-points): 18 s on 16 vCPUs (AMD EPYC).", "Together these used 21 vCPU-minutes."]}}